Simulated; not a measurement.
{"formula": "CaSnSe2", "space_group": "P4/mmm", "property": "optical response and colour of a metal", "method": {"name": "r²SCAN+rVV10", "program": "dft", "known_error": "In our tests on 21 metals, its reflectance near 633 nm missed the measured one by 4 percentage points in the median, but by 19 to 28 in copper, TiN and AuAl₂, and in an earlier test by 38 in VN."}, "notes": ["The spectrum is that of independent particles, without local fields or spin–orbit coupling. The free electrons' damping isn't calculated, but taken as 0.1 eV. The transitions between bands are smeared by 0.1 eV, and their lifetimes, which would smooth peaks and dips, are left out.", "A reflectance is a flat surface's at normal incidence, and the colour is that of its mirror reflection in daylight. They and ε are means over polarisations. The film is free-standing and has that mean ε, and the sunlight is AM1.5G. The sphere is far smaller than the wavelength, and a value for a range is a mean over photon energy.", "The remaining notes are on the crystal's structure and ground state.", "The ground state's two gaps alone don't show whether spin–orbit coupling has inverted the bands."], "caution": "Some of these results are doubtful; see the notes after them.", "structure": {"cell": {"a": 4.21, "c": 5.959}, "sites": [["Ca", "1a", 0, 0, 0], ["Sn", "1d", 0.5, 0.5, 0.5], ["Se", "1b", 0, 0, 0.5], ["Se", "1c", 0.5, 0.5, 0]], "relaxed_in": "r²SCAN+rVV10", "starting_structure": "a calculated one, made by putting other elements into a structure from the Materials Project or the Crystallography Open Database and relaxing it with the learned potential PET-OMat"}, "values": {"unscreened_plasma_energy_of_free_electrons_eV": null, "polarisation_of_plasmon_and_onset": "none, as they are those of the mean ε", "lowest_plasmon_eV": null, "interband_onset_eV": null, "reflectance_percent": {"450 nm": 47, "550 nm": 49, "633 nm": 47, "650 nm": 47}, "permittivity_at_633_nm": {"ε1": 11, "ε2": 18}, "interband_ε2": {"0.5 eV": 5.1, "0.75 eV": 6.3, "1 eV": 8.7, "1.25 eV": 12, "1.5 eV": 16, "2 eV": 18, "3 eV": 8.4, "5 eV": 7.7}, "colour_CIELAB": {"L*": 75, "a*": -3, "b*": 2, "C*": 4}, "sunlight_absorbed_by_an_opaque_piece_percent": 55, "daylight_through_a_10_nm_film_percent": 24, "width_of_hyperbolic_range_eV": 0.0, "absorption_of_a_small_sphere_in_water_um2_per_um3": {"400 to 700 nm": 16, "700 to 1350 nm": 3.0}, "mean_interband_ε2_from_800_to_2500_nm": 9.6}, "ground_state": {"method": "r²SCAN+rVV10", "program": "dft", "energy_above_hull_meV_per_atom": 24, "magnetic_order": "none"}, "notes_on_the_results": {"notes": ["In this method it is a semimetal, whose few free carriers depend on how the Fermi level is smeared. Their plasma energy comes out about 0.3 eV (0.3 across c and 0.2 along c), which is too rough to count as a value, and the plasmon gets none either.", "Up to 8 eV, the mean ε₂ of the transitions between bands has local peaks of 19 at 2.2 eV and 7.9 at 5.3 eV. It is already over 1 at 0.3 eV, the lowest energy that is looked at, so no onset is given.", "At 633 nm, depending on the polarisation, it reflects 48% across c and 45% along c, a contrast of 2 points by the unrounded values.", "The absorption of a small sphere of it in water has no strong, clear peak between 0.5 and 5 eV, but rises to 45 μm² per μm³ by 5 eV. The sphere's plasmon needs ε₁ near −3.5 and a small ε₂.", "From 5.29 eV to 5.78 eV, ε₁ is negative for one polarisation and positive for another, and that is the widest of several such stretches. But to count as hyperbolic it has to be larger in size than ε₂ in both, and no such range is 0.05 eV wide. Within that stretch it comes nearest at 5.51 eV, where ε is 1.3 + 7.5i across c and −1.3 + 7.9i along c.", "The remaining notes are on the crystal's structure and ground state.", "The ground state's bands, in r²SCAN+rVV10, touch or overlap only slightly, and that functional can close a real gap."]}, "run_times": {"this_property": ["r²SCAN+rVV10 single point with independent-particle optics (4 atoms, 294 k-points, 147-point k-mesh for the optics, 63 bands, k·p interpolation between the k-points): 23 s on 4 vCPUs (AMD EPYC)."]}}